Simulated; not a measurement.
{"series": "Permittivity and gap: a (100) superlattice of rutile TiO₂ and another oxide, with 5 and 1 planes of cations in turn, stress-free", "what_changes": "that oxide", "about": "These values are gathered from the members' own records, and the series may have further members that aren't given here. A pair of members is compared in the methods that have both. The methods disagree on it if two put it in opposite orders, each by more than any stated margin, and it's otherwise too close to tell if one is within that margin. Signs are counted likewise. A percentage is null where the mean size is within the margin. Agreement between methods doesn't show that they're right.", "quantities": [{"quantity": "1000 over the static permittivity normal to the layers", "methods_and_checks": ["DFT in VASP at 0 K, in small ordered cells, from structures that the learned potential PET-MAD proposed. Each functional has its own relaxations. A ferroelectric cell's permittivity is that of one frozen domain. So a dopant or strain that makes it more polar can lower it here, and yet raise it at room temperature, by bringing the Curie point nearer. No such permittivity has a check against measurements. Of the checks against measurements that bear on such cells, r²SCAN+rVV10 passed 1 and missed 2, as the members' records say. None was of a superlattice. Undoped rutile TiO₂ is much too soft here. Its permittivity in r²SCAN+rVV10 is about 270 along a and 440 along c, against a measured 90 and 167 at room temperature, and 115 and 251 at 4 K (Samara and Peercy). So it probably turns polar too readily with strain or dopants. In PBEsol even the stress-free crystal distorts, by its vibration at (½, ½, ¼), which the real one doesn't."], "members": [{"member": "GeO₂", "PBEsol": 12.8}, {"member": "HfO₂", "note": "By formal charges, its ions' shifts give a polarisation in µC/cm² of 9.7 in r²SCAN+rVV10, 18.9 in PBEsol and 0 in the LDA. Its own record lists a doubt.", "PBEsol": 11.1}, {"member": "SiO₂", "PBEsol": 14.7}, {"member": "SnO₂", "note": "By formal charges, its ions' shifts give a polarisation in µC/cm² of 0 in r²SCAN+rVV10, 13.6 in PBEsol and 0 in the LDA. Its own record lists a doubt.", "PBEsol": 17.3}, {"member": "ZrO₂", "note": "By formal charges, its ions' shifts give a polarisation in µC/cm² of 11.9 in r²SCAN+rVV10, 19.8 in PBEsol and 3 in the LDA. Its own record lists a doubt.", "PBEsol": 9.8}], "agreement": {"margin": 0.4, "all methods": {"on_each_member's_sign": {"agree": 5, "disagree": 0}, "on_each_pair's_order": {"agree": 9, "disagree": 0, "too_close_to_tell": 1}}}}, {"quantity": "1000 over the mean static permittivity"}, {"quantity": "the permittivity between fields of ±1 MV/cm normal to the layers", "methods_and_checks": ["DFT in VASP at 0 K, in small ordered cells, from structures that the learned potential PET-MAD proposed. Each functional has its own relaxations. Of the checks against measurements that bear on such cells, r²SCAN+rVV10 passed none and missed 1, as the members' records say. None was of a superlattice."], "members": [{"member": "GeO₂", "PBEsol": 77.8}, {"member": "HfO₂", "note": "Its own record lists a doubt.", "PBEsol": 91.7}, {"member": "SiO₂", "PBEsol": 67.5}, {"member": "SnO₂", "note": "Its own record lists a doubt.", "PBEsol": 57.7}, {"member": "ZrO₂", "note": "Its own record lists a doubt.", "PBEsol": 101.0}], "agreement": {"margin": 3.0, "all methods": {"on_each_member's_sign": {"agree": 5, "disagree": 0}, "on_each_pair's_order": {"agree": 9, "disagree": 0, "too_close_to_tell": 1}}}}, {"quantity": "the gap, in eV", "methods_and_checks": ["DFT in VASP at 0 K, in small ordered cells, from structures that the learned potential PET-MAD proposed. Each functional has its own relaxations, but for the hybrids and any G₀W₀, which are on the r²SCAN+rVV10 structures. Of the checks against measurements that bear on such cells, HSE06 passed 1 and missed none, as the members' records say. None was of a superlattice."], "members": [{"member": "GeO₂", "PBEsol": 1.7, "HSE06": 3.3, "dielectric-dependent hybrid": 2.99}, {"member": "HfO₂", "note": "Its own record lists a doubt.", "PBEsol": 2.06, "HSE06": 3.55, "dielectric-dependent hybrid": 3.24}, {"member": "SiO₂", "PBEsol": 1.63, "HSE06": 3.22, "dielectric-dependent hybrid": 2.94}, {"member": "SnO₂", "note": "Its own record lists a doubt.", "PBEsol": 1.99, "HSE06": 3.44, "dielectric-dependent hybrid": 3.15}, {"member": "ZrO₂", "note": "Its own record lists a doubt.", "PBEsol": 2.06, "HSE06": 3.55, "dielectric-dependent hybrid": 3.23}], "agreement": {"margin": 0.02, "all methods": {"on_each_member's_sign": {"agree": 5, "disagree": 0}, "on_each_pair's_order": {"agree": 9, "disagree": 0, "too_close_to_tell": 1}}}}]}